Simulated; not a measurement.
{"formula": "SrAu6Bi2", "space_group": "Immm", "property": "plasma frequency and Fermi velocity", "method": {"name": "r²SCAN", "program": "The DFT code and BoltzTraP2 26.3.1", "known_error": "In our tests on 28 metals, its plasma frequencies missed the measured ones by 13% in the median and were mostly too high, most of all in the magnets Fe and FeSn, at 1.7 and 2.6 times the measured."}, "notes": ["BoltzTraP2 interpolated the bands from 1151 irreducible k-points. The sums over the Fermi surface are at 300 K, without spin–orbit coupling. The plasma frequency is Drude's, unscreened. All electrons are taken to have one mean free path λ, which isn't calculated. Correlations that make electrons heavier are left out."], "structure": {"cell": {"a": 4.098, "b": 7.552, "c": 14.02}, "sites": [["Sr", "2a", 0, 0, 0], ["Au", "4h", 0, 0.1882, 0.5], ["Au", "8l", 0, 0.3126, 0.3202], ["Bi", "4j", 0.5, 0, 0.3578]], "relaxed_in": "r²SCAN", "starting_structure": "a calculated one from the Alexandria database"}, "values": {"plasma_frequency_eV": 4.18, "rms_fermi_velocity_1e5_m_per_s": 6.57, "resistivity_times_mean_free_path_1e-16_ohm_m2": 20.1, "lowest_plasma_frequency_eV": 3.55, "highest_plasma_frequency_eV": 4.84, "resistivity_times_mean_free_path_along_best_axis_1e-16_ohm_m2": 16.5, "resistivity_times_mean_free_path_along_worst_axis_1e-16_ohm_m2": 26.7}, "ground_state": {"method": "r²SCAN", "program": "dft", "energy_above_hull_meV_per_atom": 105, "magnetic_order": "none"}, "notes_on_the_results": {"notes": ["The plasma frequency is 4.84 eV along c, 4.06 along a and 3.55 along b, with a root mean square of 4.18. On their own k-mesh, these sums have 0.37 states per eV and atom at the Fermi level.", "The resistivity times λ is 16.5 × 10⁻¹⁶ Ω m² along c, 19.5 along a and 26.7 along b, with a harmonic mean of 20.1."]}, "run_times": {"this_property": ["r²SCAN single point with band energies, 8 runs (9 atoms, 240 k-points): from 19 s (bands at 576 k-points) to 39 s (bands at 320 k-points) on 16 vCPUs (Intel Xeon), summing to 3.5 min.", "BoltzTraP2, band interpolation and Boltzmann transport, 4 runs (9 atoms, 6 bands): from 8 s (77 irreducible k-points) to 17 s (1,151 irreducible k-points) on 4 vCPUs (AMD EPYC), summing to 46 s.", "Together these used 60 vCPU-minutes."]}}